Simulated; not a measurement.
{"material": "amorphous Y₀.₈Nb₀.₂O₁.₇ on GaN", "family": "amorphous insulators on GaN and silicon carbide", "design": {"channel": "GaN", "host": "Y", "guest": "Nb", "share": 0.2, "nitrogen": 0}, "what": "band alignment of amorphous Y₀.₈Nb₀.₂O₁.₇ on GaN(0001)", "method": "The line-up is the mean of 10 stacks in r²SCAN, and the insulator's edges are the median of 6 vibrating cells in dielectric-dependent PBE0. All were quenched with the learned potential PET-MAD. The channel's edges are HSE06's, with spin–orbit coupling. The code is our DFT code, but for the channel's lattice and spin–orbit shift and the permittivity, which are VASP's. The interfaces are abrupt, with no interlayer. A stack has a gap if r²SCAN gives it over 0.3 eV at its one k-point. The others are averaged in, and the barriers are unsound if they are the majority. The optical permittivity is from r²SCAN in VASP.", "check_against_measurements": {"summary": "Barriers for holes were compared with 18 photoemission values from three groups, mostly of simple oxides on GaN. A change of insulator within one group's values was 0.63 eV off, against 1.03 eV for predicting no change, but among the metal oxides alone it was hardly better than predicting no change. Barriers for electrons failed the same check (1.6 eV off, no better than no change), and oxynitrides, the interface's own dipole and the other properties are unchecked.", "properties": {"barrier for holes": {"bar": "missed, with an error in a change of 0.63 eV, where 0.5 was allowed and predicting no change gives 1.03", "least_change_taken_as_resolved": "0.65 eV"}}, "failed": {"barrier for electrons": "an error in a change of 1.63 eV, against a bar of 0.50 and 1.60 for predicting no change"}}, "known_limit": "Against 12 measured cases on GaN and SiC, ten of this method's conduction edges were within about 0.8 eV, as often high as low. MgO's was about 3 eV too low, and that of an oxide of Al and Ti 1.5 eV too high. So a change in the barrier for electrons between insulators was no better than predicting none.", "caveats": ["By our own rule, a cell is partly crystallised if its cations' strongest Bragg peak is over half a perfect crystal's. Glassy ones have 0.15 to 0.4 of it, and some lie between.", "The hybrid's gaps of these glasses can miss those of real films by about 2 eV either way. Silica's is 9.9 eV against a measured 8.9 (Afanas'ev and Stesmans, 2000), and MgO's barriers on GaN are 2.3 eV for holes and 0.1 for electrons, against a measured 1.2 and 2.8 (Supardan and colleagues, 2019)."], "percent_of_stacks_with_a_gap": 100.0, "channel_gap_ev": 3.154, "values": {"electron_barrier_ev": 1.301, "hole_barrier_ev": 1.148, "insulator_gap_ev": 5.603, "density_g_cm3": 4.928, "optical_permittivity": 3.976}, "standard_errors_of_sampling": {"electron_barrier_ev": 0.157, "hole_barrier_ev": 0.139, "insulator_gap_ev": 0.117, "density_g_cm3": 0.085, "optical_permittivity": 0.053}, "partly_crystallised_but_counted_with_the_rest": {"stacks": "0 of 10", "cells_of_the_glass": "1 of 6"}, "definitions": "The barrier for holes is the channel's valence edge less the insulator's, and that for electrons is the insulator's conduction edge less the channel's. By our own rule, the glass's valence edge passes over one filled level for every 20 anions, which in oxides usually puts it 0.2 to 0.7 eV under the highest, and with nitrogen can put it further. Its conduction edge passes over up to as many empty levels that are spread over fewer than ten atoms.", "run_times": ["r²SCAN and HSE06 on the channel's crystal in our DFT code (4 atoms): 11 s on 16 vCPUs (Intel Xeon).", "melt, quench and vibrations of the glass with PET-MAD, 6 runs (97 atoms): 916 to 1,839 s each on 4 vCPUs (AMD EPYC, Intel Xeon).", "r²SCAN relaxation of the glass in our DFT code, 6 runs (97 atoms): 87 to 740 s each on 16 vCPUs (AMD EPYC, Intel Xeon).", "levels of the glass in our DFT code, once with HSE06 and twice with dielectric-dependent PBE0, 6 runs (97 atoms): 154 to 542 s each on 16 vCPUs (AMD EPYC, Intel Xeon).", "melt and quench of the insulator on the channel with PET-MAD, 10 runs (285 atoms): 639 to 1,618 s each on 16 vCPUs (AMD EPYC, Intel Xeon).", "r²SCAN relaxation of the stack in our DFT code, 10 runs (375 atoms): 324 to 1,164 s each on 16 vCPUs (AMD EPYC, Intel Xeon)."]}